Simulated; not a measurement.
{"subject": "Segregation of C as an interstitial to the coincidence interface of Al3Sc(111) with N-terminated wurtzite AlN(000-1)", "series": ["Guests as interstitials at the coincidence interface of Al3Sc(111) with N-terminated wurtzite AlN(000-1), in which the guest changes", "C as an interstitial at the interfaces of Al3Sc (L12), in which the other material or the faces that meet changes"], "method": "Plane-wave PAW r²SCAN, at a cutoff of 510 eV, with no spin–orbit coupling, zero-point energy or entropy. The periodic cell has 212 sites and one guest for every 1.16 nm² of the interface, 11.6 Å from its images. Its size is fixed, and its second interface, whose atoms are held, is 16.5 Å away across the Al3Sc. The learned potential PET-MAD proposed forms at the interface from 66 starts. r²SCAN relaxed 6 of those forms, mostly the likeliest to be lowest. The perfect crystal, in a cell of 108 sites, was searched likewise. Throughout, the perfect crystal included, the guest is an added atom. It may prefer another sort of site, which isn't compared here. A guest beside a vacancy wasn't tried, and a large one may lie lower there. Nor was it tried on the sites of the AlN or inside that, where it may lie lower. Relaxations ran to 0.015 eV/Å, looser than the program's default, on 4 k-points with a Gaussian smearing of 0.25 eV. Each energy is a single point on 20 k-points, at a smearing of 0.15 eV, with a search for lower electronic states, extrapolated to no smearing. In those the program solves a few k-points and interpolates to the rest, which isn't its default, and the search's trials take a coarser mesh. The other cells' meshes are about as dense. The other methods are such single points on r²SCAN's lowest structures, scaled to their own volume of Al3Sc: PBEsol (480 eV, lengths × 0.9961) and RPBE (480 eV, lengths × 1.0128). Neighbours are an element's atoms up to 1.25 times as far as its nearest. A Bader charge is left out where the program warned that the basins are ill-defined. A segregation energy is a form's energy less that of the guest's lowest form in the perfect crystal, so a negative one means that the interface binds it. Whether the guest would dissolve or precipitate isn't tested.", "known_errors": "In our tests on 6 cases at interfaces, twice the area moved the lowest segregation energy by 0.04 eV on average (8% of the mean size, and at most 0.11 eV), and the change in the work of separation by 0.07 eV on average (8% of the mean size, and at most 0.18 eV). Harder searches on other potentials found a form over 0.05 eV lower, in the bulk or at the interface, in none of 20 random cases, and on the faces in 4 of 20. None of those tests had a compound wire or SiO2. An added guest in a conducting compound has many forms. ", "lab_check": "Too few measurements could be compared to pass or fail our segregation energies at interfaces. Against the only one, a loosely measured enthalpy at Al's interface with Al₂O₃, r²SCAN bound the guest too weakly, by 57% of the measured size.", "clean_interface": {"method": "r²SCAN", "surface_cells_of_wire_and_partner": [4, 13], "angle_between_their_shortest_lattice_vectors_deg": 13.9, "wire_strain_percent": 0, "partner_principal_strains_percent": [3.2, 3.2], "wire_thickness_A": 16.5, "partner_thickness_A": 10.2, "wire_atoms_in_a_full_layer": 16, "wire_atoms_added_at_the_interface": 12, "wires_outer_layers": [{"atoms": 13, "spacing_from_the_partners_first_layer_A": 1.99}], "pairs_across_the_interface": {"Al-Al": {"shortest_A": 2.93}, "Al-N": {"shortest_A": 1.93, "within_2.3_A": {"pairs_per_nm2": 7.8, "mean_A": 1.95}}, "Sc-Al": {"shortest_A": 3.04, "within_3.49_A": {"pairs_per_nm2": 10.4, "mean_A": 3.22}}, "Sc-N": {"shortest_A": 2.09, "within_2.89_A": {"pairs_per_nm2": 3.5, "mean_A": 2.11}}}, "work_of_separation_J_m2": 3.52, "parted_face": "The faces keep the interface's own arrangement or number of atoms, so they aren't both perfect.", "work_of_adhesion_against_a_perfect_face_J_m2": 3.15, "work_of_parting_one_layer_within_the_wire_J_m2": 1.97, "found_by": "learned potentials' searches over translations and the number of the wire's formula units, with the lowest forms relaxed in r²SCAN. The orientation and termination were chosen, and the interface was kept sharp.", "antisites": "Unlike atoms of the wire have changed places beside the clean interface, so some may lie on the other element's sites. Sites here are named by their atoms in the clean cell. So a guest or vacancy in such an atom's place is really on the other sublattice, and its binding includes that antisite's removal, while the other element in its place restores the crystal's order."}, "in_the_perfect_crystal": [{"form": "interstitial", "r²SCAN": {"nearest_site_of_the_clean_cell_A": 2.04, "guest_to_neighbours_A": {"Al": [2.03, 2.03, 2.03, 2.03], "Sc": [2.17, 2.17]}, "guest_Voronoi_volume_A3": 8.9, "largest_move_of_the_host_A": 0.13, "guest_Bader_charge_e": -3.26}}], "at_the_interface": [{"form": "interstitial, 1.8 Å from the plane", "such_places_per_nm2": 0.86, "r²SCAN": {"nearest_site_of_the_clean_cell_A": 1.9, "guest_to_neighbours_A": {"Al": [2.0, 2.07, 2.09, 2.11], "Sc": [2.24, 2.51]}, "guest_Voronoi_volume_A3": 10.5, "largest_move_of_the_host_A": 0.2, "guest_Bader_charge_e": -3.16, "segregation_energy_eV": -1.31}}, {"form": "interstitial, 1.9 Å from the plane", "such_places_per_nm2": 0.86, "r²SCAN": {"nearest_site_of_the_clean_cell_A": 1.92, "guest_to_neighbours_A": {"Al": [2.01, 2.07, 2.09, 2.11], "Sc": [2.25, 2.5]}, "guest_Voronoi_volume_A3": 10.5, "largest_move_of_the_host_A": 0.2, "guest_Bader_charge_e": -3.16, "segregation_energy_eV": -1.31}}, {"form": "interstitial, 1.8 Å from the plane", "such_places_per_nm2": 0.86, "r²SCAN": {"nearest_site_of_the_clean_cell_A": 1.91, "guest_to_neighbours_A": {"Al": [2.0, 2.07, 2.09, 2.11], "Sc": [2.25, 2.51]}, "guest_Voronoi_volume_A3": 10.5, "largest_move_of_the_host_A": 0.18, "guest_Bader_charge_e": -3.16, "segregation_energy_eV": -1.3}}, {"form": "interstitial, 1.9 Å from the plane", "such_places_per_nm2": 0.86, "r²SCAN": {"nearest_site_of_the_clean_cell_A": 1.81, "guest_to_neighbours_A": {"Al": [2.01, 2.04, 2.08], "Sc": [2.17, 2.2]}, "guest_Voronoi_volume_A3": 12.0, "largest_move_of_the_host_A": 0.36, "segregation_energy_eV": -1.14}}, {"form": "interstitial, 1.9 Å from the plane", "such_places_per_nm2": 0.86, "r²SCAN": {"nearest_site_of_the_clean_cell_A": 1.84, "guest_to_neighbours_A": {"Al": [2.02, 2.04, 2.08], "Sc": [2.17, 2.2]}, "guest_Voronoi_volume_A3": 12.0, "largest_move_of_the_host_A": 0.34, "segregation_energy_eV": -1.13}}, {"form": "interstitial, 1.9 Å from the plane", "such_places_per_nm2": 0.86, "r²SCAN": {"nearest_site_of_the_clean_cell_A": 1.82, "guest_to_neighbours_A": {"Al": [2.01, 2.04, 2.08], "Sc": [2.16, 2.21]}, "guest_Voronoi_volume_A3": 12.0, "largest_move_of_the_host_A": 0.34, "segregation_energy_eV": -1.12}}], "lowest_form": {"segregation_energy_eV": {"r²SCAN": -1.31, "PBEsol": -1.15, "RPBE": -1.08}, "agreement": "The methods agree on the sign. In r²SCAN, PBEsol and RPBE the interface binds the guest. They span 0.23 eV, or 18% of the largest."}, "cohesion": {"method": "The cell is parted between its two materials by 13 Å of vacuum, with a dipole correction, and relaxed. The change in the work of separation is the guest's energy on the faces less that in its lowest form at the interface (Rice and Wang's measure), so a positive one strengthens it and a negative one embrittles it. This is ideal brittle parting, with no plasticity, and it matters only as far as the guest gathers there. r²SCAN relaxed 16 of the potential's forms on the faces. The two materials stay joined at the cell's second interface.", "lab_check": "This sort missed its lab check, of the sign of a guest's effect on adhesion. With the guest in the lowest form that counted on either face, r²SCAN (in some cases r²SCAN+rVV10) had the right sign in 12 of 13 cases where it lowers a measured adhesion, and in 6 of 11 where it raises one (3 of 11 before we found values on oxides' faces unsound, and stopped counting them). With the guest kept on the wire's face those were 9 of 13 and 9 of 11. Most of the measurements are loose, and a bare face can be far more reactive than a real one.", "doubts": ["Some of these results are doubtful; see the notes after them."], "with_the_guest_on_the_face_of_the_wire": {"form": "added, 1.3 Å beneath the outermost plane of the face of Al3Sc", "r²SCAN": {"guest_to_neighbours_A": {"Al": [2.01, 2.04, 2.05, 2.05], "Sc": [2.16, 2.25]}, "guest_Voronoi_volume_A3": 9.2, "largest_move_of_the_host_A": 0.14, "guest_Bader_charge_e": -3.26, "change_in_work_function_eV": -0.01, "segregation_energy_eV": -0.9}, "change_in_work_of_separation_eV_per_guest": {"r²SCAN": 0.41, "PBEsol": 0.31, "RPBE": 0.29}, "at_this_coverage": {"r²SCAN": {"J_m2": 0.06, "percent_of_the_clean_work": 1.6}}, "agreement": "The methods agree on the sign. In r²SCAN, PBEsol and RPBE it raises the work of this parting, which isn't the easiest. They span 0.12 eV, or 29% of the largest."}, "with_the_guest_on_the_face_of_the_other_material": {"form": "added, 0.3 Å beyond the outermost plane of the face of AlN", "r²SCAN": {"guest_to_neighbours_A": {"N": [1.37, 1.39, 1.43]}, "largest_move_of_the_host_A": 0.65, "guest_Bader_charge_e": 1.14, "change_in_work_function_eV": 0.43, "segregation_energy_eV": -2.02}, "change_in_work_of_separation_eV_per_guest": {"r²SCAN": -0.71, "PBEsol": -1.79, "RPBE": -1.31}, "at_this_coverage": {"r²SCAN": {"J_m2": -0.1, "percent_of_the_clean_work": -2.8}}, "agreement": "The methods agree on the sign. In r²SCAN, PBEsol and RPBE it lowers the work of separation of the interface. They span 1.08 eV, or 60% of the largest."}, "notes_on_the_results": {"doubts": ["In r²SCAN, PBEsol and RPBE, on the faces, the cell without the guest is magnetic, and the guest can change its moments.", "The clean Al3Sc parts more easily within itself, so this isn't where the joint would break, and its own atoms may also gain by staying on the other face.", "So its faces are metastable, and the value of a guest that disturbs them is unsure by up to about 0.4 eV."]}}, "structure": {"about": "The lowest form at the interface, relaxed in r²SCAN, in Å, from the guest outwards. The interface is normal to z.", "cell": [[11.558, 0.0, 0.0], [-5.779, 10.01, 0.0], [0.436, -1.821, 26.687]], "atoms": "C 0.00 0.00 0.00; Al -1.58 0.71 1.01; Al 1.45 1.26 0.77; Al -0.36 1.51 -1.40; Al 1.18 -0.78 -1.56; Sc 0.67 -1.99 0.78; Sc -1.90 -0.99 -1.31; N -1.41 0.52 2.90; Al 0.37 0.00 3.36; N 1.66 1.28 2.72; Al 2.78 1.43 -1.52; N 0.83 -1.80 2.88; Al -2.16 -2.78 0.97; Al -0.57 3.53 0.95; Al -0.42 -3.46 -1.44; Al -3.29 1.51 -1.40; Sc 1.10 0.73 -3.89; Al -0.36 -1.79 -3.79; Al -1.79 0.66 -3.75; Sc 4.05 -1.04 0.44; Al 2.40 -3.22 -1.44; Sc 1.12 3.92 -1.40; Al -2.72 -0.76 3.40; Al -4.34 -0.12 0.85; N -2.27 -2.55 2.92; Al -1.84 2.33 3.39; Al -3.44 2.89 0.92; Al -1.83 3.98 -1.42; Al -0.50 -3.08 3.40; N -0.50 3.61 2.88; Al 1.28 3.08 3.34; Al 2.64 -2.30 3.29; Al 3.47 0.75 3.27; N 3.95 -1.02 2.63; Al 2.57 -1.77 -3.85; Al -0.35 3.19 -3.81; Al -0.30 -4.96 0.93; Al -3.37 -3.55 -1.48; Al -4.91 -1.17 -1.50; N -4.47 -0.22 2.81; N 0.38 0.02 5.29; Al -3.28 -1.85 -3.81; N -3.62 2.85 2.85; Al 2.67 4.64 0.93; Al 3.29 -4.27 0.82; Al 2.56 3.16 -3.83; Al 4.00 0.63 -3.88; N -0.06 -4.87 2.87; N 3.06 -4.11 2.76; N 2.60 4.37 2.87; Al 1.05 -4.30 -3.80; Al -3.28 3.17 -3.79; Al -1.39 0.53 5.84; N -2.73 -0.75 5.32; Sc -1.82 -4.34 -3.82; N -1.84 2.32 5.31; Sc -4.66 0.65 -3.87; Al 0.85 -1.80 5.76; N -0.50 -3.08 5.29; Al 1.74 1.29 5.79; Al -4.97 1.57 3.33; Al -0.38 -0.17 -6.19; N 1.29 3.07 5.25; Al -3.61 -3.84 3.39; N 2.64 -2.30 5.21; N 3.48 0.76 5.19; Sc -4.67 4.08 -1.41; Al 5.21 -3.44 -1.60; Al -6.10 1.32 -1.61; Al 2.51 -0.15 -6.24; Al 1.08 2.36 -6.22; Al -2.28 -2.57 5.80; Al 5.71 -1.50 3.29; Sc -1.82 2.34 -6.16; Al -0.48 3.62 5.78; Sc 1.07 -2.66 -6.20; Al 5.37 -1.84 -3.86; Al -1.82 -2.66 -6.20; Sc 3.90 -4.35 -3.84; Al -3.25 -0.17 -6.21; Al -4.06 4.65 3.34; Al 3.94 -1.01 5.78; Sc 6.48 -3.22 0.79; Al -4.53 -0.23 5.78; N -4.95 1.56 5.24; Al -3.63 2.86 5.78; Sc -7.03 2.26 0.77; Al 4.85 -4.59 3.35; N -3.62 -3.85 5.28; N 6.18 -3.31 2.86; Al -0.05 -4.87 5.80; N -6.75 2.07 2.84; N 1.73 -5.36 5.25; Al 2.61 4.37 5.80; Al 3.06 -4.09 5.79; Sc 3.96 2.35 -6.24; Al 3.96 -2.67 -6.22; N 5.71 -1.50 5.22; Al -0.37 4.85 -6.20; Al -6.13 3.16 -3.85; N 0.85 -1.81 7.67; N -1.38 0.53 7.83; N 1.77 1.29 7.68; Al -4.71 2.35 -6.21; Al 0.50 -0.02 8.18; Al 5.42 -0.16 -6.23; Al 2.51 4.85 -6.20; N -2.30 -2.58 7.70; N 4.83 -4.60 5.25; N -0.47 3.63 7.68; Al -3.28 4.84 -6.20; Al -7.53 3.96 -1.47; Al -2.80 -0.82 8.18; Al -0.37 1.51 -8.56; N 3.94 -1.01 7.69; Al 1.07 -1.00 -8.58; Al -1.85 2.44 8.18; Al -0.51 -3.07 8.23; Sc -1.81 -1.01 -8.58; Al -7.18 3.86 3.38; Al 1.29 3.08 8.24; N -4.53 -0.23 7.68; Al 6.82 -4.33 -3.84; Al 2.62 -2.30 8.24; N -3.63 2.88 7.69; Al 3.54 0.78 8.27; Al 6.16 -3.31 5.78; Al 2.52 1.51 -8.59; Al -6.74 2.05 5.77; N -0.06 -4.86 7.71; N 2.61 4.37 7.70; N 3.06 -4.09 7.70; Al -0.37 -3.50 -8.58; Al -3.26 1.50 -8.56; Sc 3.96 -1.00 -8.60; Sc 1.07 4.02 -8.59; Al 2.51 -3.50 -8.58; Al -1.83 4.01 -8.56; Sc 6.86 -2.66 -6.24; N -7.17 3.86 5.28; Al -4.94 1.58 8.23; Al -3.63 -3.86 8.26; Al -3.26 -3.50 -8.58; Al -4.70 -1.00 -8.59; Al -6.16 4.85 -6.20; Al 1.71 -5.34 8.27; N 0.43 0.00 10.08; Al -1.38 0.53 10.02; Al 5.71 -1.52 8.24; N 6.17 -3.31 7.69; N -6.72 2.06 7.68; N -2.75 -0.76 10.08; N -1.82 2.37 10.09; Sc -4.72 4.00 -8.58; N -0.54 -3.05 10.13; Al 4.84 -4.59 8.24; N 1.30 3.05 10.14; Al -6.15 1.50 -8.59; N 2.61 -2.29 10.14; Al 5.40 -3.50 -8.58; N 3.55 0.78 10.20; Al 0.81 -1.80 10.74; Al 1.75 1.27 10.76; Sc 1.09 0.69 -10.93; Al -1.81 0.66 -10.93; Al -0.37 -1.83 -10.98; Al -2.30 -2.55 10.75; Al -0.46 3.59 10.74; N -4.91 1.60 10.13; Al -0.39 3.19 -10.93; Al 2.51 -1.83 -10.97; Al 3.96 -1.04 10.74; N -3.63 -3.87 10.20; Al -7.17 3.86 8.23; Al -3.25 -1.84 -10.96; N 1.70 -5.33 10.20; Al -4.50 -0.20 10.73; Al 3.96 0.66 -10.97; Al 2.49 3.19 -10.96; Al -3.59 2.87 10.76; N 5.74 -1.51 10.14; Al -0.12 -4.84 10.74; Al -3.29 3.16 -10.93; Al 3.08 -4.08 10.74; Sc -4.71 0.64 -10.93; N 4.84 -4.61 10.14; Al -7.60 4.01 -8.58; Al 5.39 -1.83 -10.97; Al 1.05 5.68 -10.98; Sc -1.86 5.68 -10.92; Al 6.15 -3.31 10.73; Al -6.67 2.11 10.75; Al -6.16 3.16 -10.98; N -7.16 3.86 10.12; Al -4.73 5.65 -10.96; Al -0.34 -0.14 -13.34; Sc -1.83 2.33 -13.22; Al 1.02 2.37 -13.30; Sc 1.09 -2.71 -13.31; Al -3.23 -0.16 -13.31; Al 2.93 -1.98 13.28; Al 2.92 3.07 13.32; Sc 3.89 2.34 -13.31; Al -1.34 -4.50 13.31; Al -0.43 4.86 -13.33; Al -4.73 2.28 -13.33; Sc -7.60 5.68 -10.93; Al -3.29 4.79 -13.30; Al 5.84 -1.99 13.28; Al 4.37 -4.50 13.29; Al 8.41 -5.69 10.74; Al -5.77 2.98 13.32; Sc 6.86 -2.63 -13.31"}, "run_times": ["relaxations with the learned potential PET-MAD, which propose the guest's sites, 4 runs (108 to 212 atoms): 180 to 968 s each on 16 vCPUs (AMD EPYC, Intel Xeon).", "r²SCAN relaxation, 10 runs (108 to 213 atoms): 79 to 864 s each on 8 vCPUs (AMD EPYC, Intel Xeon).", "r²SCAN single point, with a search for lower electronic states, in the DFT code, 2 runs (108 to 109 atoms): 355 to 360 s each on 8 vCPUs (AMD EPYC).", "PBEsol stresses of the perfect crystal, for its lattice, in the DFT code (4 atoms): 5 s on 16 vCPUs (AMD EPYC).", "PBEsol single point, with a search for lower electronic states, in the DFT code, 2 runs (108 to 109 atoms): 137 to 146 s each on 8 vCPUs (AMD EPYC).", "RPBE stresses of the perfect crystal, for its lattice, in the DFT code (4 atoms): 5 s on 16 vCPUs (AMD EPYC).", "RPBE single point, with a search for lower electronic states, in the DFT code, 2 runs (108 to 109 atoms): 147 to 166 s each on 8 vCPUs (AMD EPYC).", "r²SCAN single point, with a search for lower electronic states, in the DFT code, 6 runs (212 to 213 atoms): 36 to 140 s each on one H100.", "r²SCAN single point, with a search for lower electronic states, in the DFT code, 6 runs (213 atoms): 716 to 1,198 s each on 16 vCPUs (AMD EPYC, Intel Xeon).", "PBEsol single point, with a search for lower electronic states, in the DFT code (213 atoms): 872 s on 16 vCPUs (Intel Xeon).", "PBEsol single point, with a search for lower electronic states, in the DFT code, 5 runs (212 to 213 atoms): 25 to 96 s each on one H100.", "RPBE single point, with a search for lower electronic states, in the DFT code (213 atoms): 425 s on 16 vCPUs (Intel Xeon).", "RPBE single point, with a search for lower electronic states, in the DFT code, 5 runs (212 to 213 atoms): 24 to 126 s each on one H100.", "r²SCAN relaxation, 20 runs (212 to 213 atoms): 23 to 102 s each on one H100.", "r²SCAN relaxation, 11 runs (212 to 213 atoms): 968 to 3,668 s each on 16 vCPUs (AMD EPYC, AMD EPYC 9755, Intel Xeon)."]}